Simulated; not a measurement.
{"material": "amorphous SiO₂/largely crystalline HfO₂ with an oxide layer of La, at 10.9×10¹⁴ cations/cm²", "family": "thinner and thicker dipole layers between amorphous silica and largely crystalline hafnia", "design": {"dopant": "La", "codopant": null, "share": 50, "cations": 12}, "added_cations_1e14_per_cm2": {"La": 10.88}, "method": "Learned potentials made this structure. NEP89 quenched the two films, and PET-MAD relaxed them, and then, with every mass set to 25 u, melted the middle of the stack at 5000 K, held it at 3200 K for 4.5 ps, cooled it to 1400 K in 9 ps and then to 100 K, and relaxed it. r²SCAN at 500 eV (PAW, Γ point, dipole correction) then relaxed it for up to 12 steps, towards 0.12 eV/Å. Atoms tagged 0 stayed where the potentials put them, and those tagged 2 moved as one body. The undoped stacks' and crystalline oxides' values were calculated beforehand in the DFT code, with the same PAW files. A threshold shift is the vacuum step of a blank, which is the same stack with a layer of HfO₂, less this stack's. The blank's layer has as many cations as this one. What HSE06 adds to the blank is taken from a blank with eight. No cell was tested for whether bonds still join the silica to the hafnia.", "check_against_measurements": "At this dose the method failed its check. With La, Al and Y, mean shifts from the blank were 0.37 V off, where predicting no shift gives 0.29, though the three came out in the measured order. From the stack with no layer, which wasn't the check's zero, they were 0.20 V off. The measured values were interpolated or scaled from other doses, and the other elements and quantities are unchecked at this one. Measured with La alone, in other stacks: −55 mV for each 10¹⁴/cm² (Suarez-Segovia et al., IEEE Electron Device Letters), and −0.35 V from a cap of unknown dose (Sato et al., VLSI Symposium 2008).", "limits": "There is no silicon channel, gate metal or fixed charge, and the layer was put at the interface by hand. The potentials have no explicit long-range electrostatics. PET-MAD's energies favour large dipoles more than r²SCAN's do, so it probably exaggerates differences between layers. The slab's free faces can set its gap. The melt's height is fixed by an assumed volume for each oxide, which the added thickness mostly repeats.", "note": "This is one small glass. Its step scatters from glass to glass by 0.6 to 1.2 V, depending on the layer, so only the mean of many is a prediction. A state's shares are as the DFT code divides it among the atoms, and another division would give other shares.", "zero_of_the_shifts": "The blank only adds HfO₂ to HfO₂, which should shift nothing, yet its vacuum step lies 0.41 ± 0.05 V from that of the stack with no layer, for an unknown cause. So the zero of these shifts is unsure by about that much, and those from the blank were mostly more negative than the measured ones.", "threshold_shift_of_all_cells_V": {"mean": -0.911, "standard_error": 0.063, "cells": 128, "mean_from_the_stack_with_no_layer": -0.501}, "r2SCAN": {"vacuum_step_hafnia_less_silica_eV": -1.378, "slab_gap_eV": 4.089, "highest_filled_state_shares": {"O": 0.95, "Si": 0.0, "Hf": 0.03, "La": 0.02}, "lowest_empty_state_shares": {"O": 0.39, "Si": 0.0, "Hf": 0.6, "La": 0.0}, "threshold_shift_V": -0.468, "largest_force_left_eV_per_angstrom": 0.113, "dopants": {"La": {"effective_coordination_number": 5.49, "oxygen_bond_angstrom": 2.437, "share_of_its_oxygens_on_Si": 0.29, "share_of_its_oxygens_on_Hf": 0.69}}, "Si_O_Si_bridges": 43, "oxygens_on_one_Si": 11, "O_O_bonds": 0}, "structure_from_the_learned_potentials": {"cell_angstrom": [10.5, 10.5, 31.0], "elements": "O O Si O O O O Si Si O O Si O O O Si O O Si Si Si O O Si O O O Si O O Si Si O O O O O Si Si O O O Si Si O O Si O O Si O O O O O O O O O Si O Si Si O O O O Si Si O O Si O Hf O Hf O Hf Hf O O Hf Hf O O O O Hf O O O O O O O Hf O Hf O Hf O Hf O O Hf O O Hf O O O Hf O Hf O O O O O Hf O O O Hf O O O O Hf Hf O Hf Hf Hf O O O Hf O O O O O Hf O O O O O O O O La La O O O La O La La O O La O La O La O La La La O La", "tags": "011101000101001110010010000011001100010010101110111010100001101011110111112211121121222211222112111112122111222222221111121112121221121222211222111111111111111111111111111111", "positions_angstrom": [[2.293, 9.936, 7.329], [5.106, 8.614, 15.333], [6.878, 9.082, 11.457], [2.452, 10.377, 16.433], [10.026, 10.475, 7.534], [2.843, 9.02, 11.202], [7.614, 9.796, 6.226], [3.198, 8.731, 6.735], [0.568, 2.601, 8.802], [1.11, 5.109, 12.126], [9.346, 1.275, 5.437], [4.012, 9.979, 11.608], [1.461, 1.271, 8.81], [9.196, 4.045, 5.569], [7.706, 1.853, 14.362], [6.559, 6.344, 9.89], [7.017, 0.033, 10.688], [6.15, 9.936, 8.381], [1.002, 10.329, 8.229], [8.244, 5.103, 11.861], [3.392, 6.002, 7.611], [3.493, 7.612, 7.888], [9.238, 6.361, 12.159], [0.441, 7.893, 5.934], [5.853, 1.203, 6.419], [0.282, 7.858, 7.576], [1.754, 5.787, 7.678], [6.083, 5.442, 6.876], [0.921, 7.859, 12.059], [9.493, 1.235, 12.46], [0.398, 6.431, 8.386], [9.341, 2.633, 6.358], [7.688, 5.298, 10.358], [3.287, 4.181, 11.13], [2.081, 8.043, 5.663], [0.166, 2.857, 7.26], [4.703, 9.292, 6.253], [3.758, 5.407, 10.149], [6.062, 10.117, 6.765], [10.09, 9.16, 5.353], [2.81, 6.703, 10.323], [6.029, 2.026, 8.88], [9.269, 1.551, 14.083], [9.2, 10.286, 6.129], [1.073, 9.292, 9.535], [1.22, 3.89, 9.582], [6.547, 8.425, 16.112], [9.614, 5.577, 7.791], [1.051, 2.593, 11.791], [1.687, 3.951, 11.159], [9.808, 2.218, 9.838], [6.267, 6.156, 8.32], [5.21, 5.896, 10.714], [4.55, 5.86, 6.41], [3.77, 0.33, 12.977], [10.116, 6.56, 5.423], [7.469, 5.895, 6.103], [5.995, 3.833, 6.88], [8.076, 2.392, 7.338], [5.922, 0.535, 9.563], [4.508, 0.419, 10.356], [9.087, 5.544, 6.214], [9.926, 2.405, 11.44], [3.85, 4.76, 8.581], [7.466, 9.734, 15.763], [7.72, 9.07, 12.814], [6.987, 7.828, 10.413], [1.641, 8.033, 10.513], [6.465, 2.39, 7.362], [9.09, 3.726, 11.866], [0.451, 6.84, 9.912], [0.312, 6.447, 12.539], [2.145, 6.81, 17.813], [8.23, 8.407, 21.451], [4.714, 0.435, 23.637], [8.206, 1.697, 25.216], [9.955, 4.779, 17.138], [1.091, 6.573, 21.637], [6.391, 7.189, 19.204], [6.452, 2.848, 25.645], [1.074, 10.477, 19.184], [8.171, 5.129, 21.22], [9.952, 4.283, 24.114], [2.992, 9.871, 21.902], [4.713, 5.685, 23.632], [9.959, 0.406, 25.59], [1.203, 0.44, 23.633], [4.708, 6.944, 25.213], [0.966, 8.216, 20.512], [6.463, 4.124, 21.958], [9.962, 8.098, 25.643], [8.209, 8.413, 23.83], [4.711, 8.412, 23.825], [7.279, 7.122, 15.46], [0.818, 3.213, 19.324], [4.707, 1.697, 25.216], [4.895, 8.3, 20.325], [4.578, 3.336, 21.065], [6.802, 6.877, 21.416], [4.151, 3.641, 15.653], [2.89, 4.086, 17.144], [1.204, 1.698, 25.215], [2.925, 4.112, 22.067], [1.203, 3.164, 23.824], [1.205, 6.948, 25.21], [2.911, 1.932, 20.79], [5.768, 1.619, 20.824], [4.713, 10.329, 20.975], [6.463, 0.407, 25.588], [4.706, 3.159, 23.821], [2.956, 5.655, 25.575], [9.959, 9.535, 24.117], [8.202, 5.69, 23.633], [2.955, 4.278, 24.111], [8.204, 3.163, 23.826], [1.198, 5.688, 23.63], [9.477, 6.781, 21.384], [0.123, 1.524, 21.422], [4.53, 5.462, 20.49], [9.472, 3.11, 18.309], [8.367, 1.16, 18.99], [2.956, 8.095, 25.641], [0.098, 1.84, 17.228], [4.682, 6.866, 21.839], [10.114, 4.378, 22.003], [6.457, 5.655, 25.589], [5.059, 1.83, 15.994], [6.456, 8.097, 25.647], [3.279, 5.366, 18.712], [6.462, 9.53, 24.119], [8.214, 0.44, 23.635], [1.111, 10.177, 21.136], [1.217, 3.172, 21.248], [6.455, 4.282, 24.116], [2.861, 7.2, 22.224], [9.954, 2.849, 25.643], [2.956, 0.406, 25.584], [8.208, 6.945, 25.217], [2.955, 2.847, 25.641], [1.652, 5.484, 20.11], [8.534, 3.469, 20.143], [1.208, 8.415, 23.819], [9.953, 5.656, 25.585], [2.959, 9.531, 24.116], [2.578, 2.756, 14.759], [7.855, 5.834, 19.274], [4.816, 6.46, 18.094], [9.754, 9.635, 21.986], [5.326, 9.046, 12.057], [8.093, 8.551, 19.531], [4.33, 0.105, 19.004], [7.151, 5.138, 13.038], [8.016, 4.294, 15.344], [6.169, 1.771, 18.234], [3.422, 5.296, 14.577], [9.949, 8.166, 16.768], [4.466, 3.378, 19.064], [9.653, 10.303, 17.606], [0.248, 6.471, 14.175], [3.587, 8.704, 17.583], [9.222, 8.372, 14.505], [6.218, 8.549, 17.683], [9.942, 0.222, 14.788], [1.878, 0.718, 14.441], [7.725, 3.115, 17.218], [8.242, 1.512, 21.42], [6.575, 9.671, 21.939], [2.357, 1.688, 18.288], [10.081, 2.904, 14.51], [10.307, 6.787, 18.499], [1.14, 4.605, 15.329], [5.922, 0.355, 14.289], [5.818, 4.668, 15.37], [5.243, 6.372, 13.89]]}, "structure_after_r2SCAN": {"cell_angstrom": [10.5, 10.5, 31.0], "elements": "O O Si O O O O Si Si O O Si O O O Si O O Si Si Si O O Si O O O Si O O Si Si O O O O O Si Si O O O Si Si O O Si O O Si O O O O O O O O O Si O Si Si O O O O Si Si O O Si O Hf O Hf O Hf Hf O O Hf Hf O O O O Hf O O O O O O O Hf O Hf O Hf O Hf O O Hf O O Hf O O O Hf O Hf O O O O O Hf O O O Hf O O O O Hf Hf O Hf Hf Hf O O O Hf O O O O O Hf O O O O O O O O La La O O O La O La La O O La O La O La O La La La O La", "tags": "011101000101001110010010000011001100010010101110111010100001101011110111112211121121222211222112111112122111222222221111121112121221121222211222111111111111111111111111111111", "positions_angstrom": [[2.293, 9.936, 7.329], [5.055, 8.332, 15.179], [6.854, 9.028, 11.378], [2.385, 10.032, 16.201], [10.026, 10.475, 7.534], [2.77, 9.027, 11.192], [7.614, 9.796, 6.226], [3.198, 8.731, 6.735], [0.568, 2.601, 8.802], [1.156, 5.024, 12.067], [9.346, 1.275, 5.437], [3.998, 9.937, 11.512], [1.461, 1.271, 8.81], [9.196, 4.045, 5.569], [7.657, 1.606, 14.162], [6.586, 6.292, 9.88], [6.988, 0.015, 10.677], [6.15, 9.936, 8.381], [1.002, 10.329, 8.229], [8.278, 5.021, 11.777], [3.392, 6.002, 7.611], [3.493, 7.612, 7.888], [9.275, 6.283, 12.047], [0.441, 7.893, 5.934], [5.853, 1.203, 6.419], [0.282, 7.858, 7.576], [1.754, 5.787, 7.678], [6.083, 5.442, 6.876], [0.93, 7.78, 12.072], [9.511, 1.079, 12.296], [0.398, 6.431, 8.386], [9.341, 2.633, 6.358], [7.701, 5.203, 10.279], [3.33, 4.123, 11.101], [2.081, 8.043, 5.663], [0.166, 2.857, 7.26], [4.703, 9.292, 6.253], [3.768, 5.39, 10.15], [6.062, 10.117, 6.765], [10.09, 9.16, 5.353], [2.822, 6.684, 10.319], [6.029, 2.026, 8.88], [9.222, 1.304, 13.922], [9.2, 10.286, 6.129], [1.046, 9.274, 9.521], [1.245, 3.878, 9.555], [6.48, 8.155, 15.993], [9.614, 5.577, 7.791], [1.075, 2.506, 11.72], [1.733, 3.864, 11.118], [9.792, 2.216, 9.785], [6.267, 6.156, 8.32], [5.233, 5.862, 10.711], [4.55, 5.86, 6.41], [3.805, 0.28, 12.882], [10.116, 6.56, 5.423], [7.469, 5.895, 6.103], [5.995, 3.833, 6.88], [8.076, 2.392, 7.338], [5.91, 0.536, 9.55], [4.465, 0.396, 10.271], [9.087, 5.544, 6.214], [9.944, 2.331, 11.39], [3.85, 4.76, 8.581], [7.4, 9.477, 15.703], [7.636, 9.002, 12.764], [7.049, 7.775, 10.357], [1.614, 8.01, 10.509], [6.465, 2.39, 7.362], [9.119, 3.645, 11.855], [0.452, 6.824, 9.91], [0.337, 6.335, 12.485], [2.113, 6.455, 17.62], [8.251, 8.017, 21.166], [4.752, 0.022, 23.367], [8.244, 1.284, 24.946], [9.924, 4.467, 16.978], [1.117, 6.186, 21.398], [6.331, 6.769, 18.975], [6.49, 2.435, 25.375], [1.121, 10.105, 18.941], [8.186, 4.744, 20.968], [9.99, 3.87, 23.844], [3.021, 9.48, 21.647], [4.752, 5.272, 23.362], [9.997, -0.006, 25.32], [1.241, 0.028, 23.363], [4.746, 6.532, 24.943], [1.01, 7.826, 20.276], [6.493, 3.73, 21.701], [10.0, 7.685, 25.373], [8.248, 8.0, 23.56], [4.749, 7.999, 23.555], [7.209, 6.85, 15.343], [0.843, 2.822, 19.09], [4.745, 1.284, 24.946], [4.883, 7.911, 20.103], [4.617, 2.959, 20.79], [6.818, 6.505, 21.189], [4.105, 3.328, 15.468], [2.835, 3.742, 16.959], [1.242, 1.285, 24.945], [2.979, 3.753, 21.805], [1.241, 2.752, 23.553], [1.243, 6.535, 24.94], [2.95, 1.571, 20.546], [5.796, 1.239, 20.568], [4.737, 9.944, 20.722], [6.501, -0.006, 25.318], [4.744, 2.746, 23.551], [2.994, 5.242, 25.305], [9.997, 9.122, 23.847], [8.24, 5.278, 23.363], [2.993, 3.865, 23.841], [8.242, 2.751, 23.555], [1.236, 5.275, 23.36], [9.501, 6.39, 21.092], [0.162, 1.138, 21.168], [4.588, 5.12, 20.213], [9.502, 2.748, 18.071], [8.435, 0.79, 18.758], [2.994, 7.682, 25.371], [0.167, 1.545, 16.947], [4.694, 6.482, 21.61], [10.149, 3.986, 21.751], [6.495, 5.243, 25.319], [4.944, 1.502, 15.907], [6.494, 7.684, 25.377], [3.255, 5.025, 18.481], [6.5, 9.118, 23.849], [8.252, 0.027, 23.364], [1.142, 9.79, 20.882], [1.256, 2.791, 20.995], [6.493, 3.869, 23.846], [2.88, 6.816, 22.004], [9.992, 2.436, 25.373], [2.994, -0.007, 25.314], [8.246, 6.532, 24.947], [2.993, 2.434, 25.371], [1.664, 5.084, 19.896], [8.58, 3.1, 19.901], [1.246, 8.002, 23.549], [9.991, 5.244, 25.315], [2.997, 9.118, 23.846], [2.548, 2.492, 14.555], [7.794, 5.42, 19.036], [4.798, 6.065, 17.792], [9.783, 9.235, 21.712], [5.282, 8.954, 11.89], [8.135, 8.103, 19.25], [4.325, -0.271, 18.772], [7.182, 5.077, 12.933], [7.997, 4.046, 15.189], [6.194, 1.371, 18.0], [3.362, 5.058, 14.513], [9.912, 7.848, 16.566], [4.492, 3.001, 18.805], [9.74, 9.998, 17.355], [0.226, 6.268, 14.106], [3.508, 8.352, 17.371], [9.129, 8.086, 14.364], [6.117, 8.225, 17.554], [9.864, -0.058, 14.588], [1.817, 0.437, 14.252], [7.743, 2.74, 16.994], [8.279, 1.128, 21.158], [6.614, 9.289, 21.659], [2.421, 1.346, 18.037], [10.027, 2.644, 14.384], [10.224, 6.471, 18.317], [1.119, 4.332, 15.203], [5.898, 0.114, 14.16], [5.786, 4.273, 15.055], [5.186, 6.113, 13.77]]}, "run_times": ["melt and quench of 2 cells with the learned potential PET-MAD, 64 runs (174 atoms): 2,395 to 6,739 s each on 4 vCPUs (AMD EPYC, Intel Xeon).", "r²SCAN relaxation, 128 runs (174 atoms): 139 to 1,175 s each on 16 vCPUs (AMD EPYC, Intel Xeon).", "HSE06 single point, 4 runs (174 atoms): 492 to 1,382 s each on 16 vCPUs (AMD EPYC, Intel Xeon)."]}